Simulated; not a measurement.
{"formula": "Y3Mg2Sb3O14", "space_group": "R-3m", "property": "band gap under pressure", "method": {"name": "r²SCAN, from cells of slightly less and more volume with the shape and atoms relaxed, at 0 K", "program": "dft", "known_error": "In our tests of r²SCAN on nine mostly stiff crystals without moments, the gap's dE/d ln V was on average 1.0 eV from the measured one and its dE/dP 7 meV per GPa, though a soft crystal's error per GPa can be many times that."}, "notes": ["The slopes leave out spin–orbit coupling, which can change them.", "The remaining notes are on the crystal's structure and ground state.", "The gap in r²SCAN is typically 20 to 30% too narrow, by our tests."], "values": {"gap_slope_with_pressure_meV_per_GPa": 48.6, "gap_slope_with_log_volume_eV": -8.43, "least_direct_gap_slope_with_log_volume_eV": -8.22, "hydrostatic_bulk_modulus_GPa": 173}, "structure": {"cell": {"a": 7.315, "c": 17.252}, "sites": [["Y", "9d", 0.5, 0, 0.5], ["Mg", "3a", 0, 0, 0], ["Mg", "3b", 0, 0, 0.5], ["Sb", "9e", 0.5, 0, 0], ["O", "6c", 0, 0, 0.1168], ["O", "18h", 0.136, 0.864, 0.6891], ["O", "18h", 0.146, 0.854, 0.4444]], "relaxed_in": "r²SCAN", "starting_structure": "a guess, made by putting other elements into another crystal's structure, and relaxing or resizing it with learned potentials"}, "ground_state": {"method": "r²SCAN", "program": "dft", "energy_above_hull_meV_per_atom": 0, "band_gap_eV": 3.87, "band_gap_with_spin_orbit_eV": 3.88, "magnetic_order": "none"}, "notes_on_the_results": {"notes": ["With 2% less and more volume (steps of 0.02 in ln V), and the shape and atoms relaxed, the pressure changes by +3.62 and −3.32 GPa, which is a bulk modulus of 173 GPa. Each 1% of volume changes a by 0.34% and c by 0.32%.", "The r²SCAN gap changes by +170 meV when squeezed and by −167 meV when stretched, so dE/d ln V is −8.43 eV and dE/dP is 48.6 meV per GPa.", "The least direct gap changes by +165 meV when squeezed and by −163 meV when stretched, so its dE/d ln V is −8.22 eV and its dE/dP is 47.4 meV per GPa."]}, "run_times": {"this_property": ["r²SCAN relaxation in a fixed cell, 5 runs (22 atoms, 175 k-points): from 10 s (2 steps) to 19 s (4 steps) on 16 vCPUs (AMD EPYC), summing to 67 s.", "r²SCAN single point with band energies, 3 runs (22 atoms, 50 k-points): from 15 s (bands at 13 k-points) to 15 s (bands at 14 k-points) on 4 vCPUs (AMD EPYC), summing to 45 s.", "Together these used 21 vCPU-minutes."]}}